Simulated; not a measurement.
{"series": "recombinative desorption, as the reaction changes (crystal: Si; face: (110); cover of the other sites: H; site: two bonded surface atoms; site's atoms: Si and Ge)", "what_changes": "the reaction", "about": "These values are gathered from the members' own records, and the series may have further members that aren't given here. A pair of members is compared in the methods that have both. The methods disagree on it if two put it in opposite orders, each by more than any stated margin, and it's otherwise too close to tell if one is within that margin. Signs are counted likewise. A percentage is null where the mean size is within the margin. Agreement between methods doesn't show that they're right.", "quantities": [{"quantity": "the barrier from the lowest earlier minimum on the surface to the saddle, in eV", "methods_and_checks": ["Plane-wave PAW DFT on slabs in the DFT code, with no zero-point terms. A learned potential proposed the structures, r²SCAN+rVV10 converged them, and any other method is a single point on those. This sort of step missed our check against measurements. Against 6 measured barriers to the desorption of H₂ from Si, Ge and diamond, and of HCl and HBr from Ge, with zero-point terms added and the lowest of our mechanisms for each, r²SCAN+rVV10 was off by 0.33 eV on average (15% of their mean size), and too high in 4. On the same structures the error was 0.34 eV (15%) in HSE06-D3(BJ), 0.43 eV (19%) in rev-vdW-DF2, 0.49 eV (21%) in RPBE. Of 8 differences over 0.3 eV between those cases, r²SCAN+rVV10 had the right sign in 8, and was off by 0.63 eV (39%) on average. Most of the references rest on desorption peaks with an assumed prefactor, and are uncertain by about 15%. The largest misses, on diamond, are each for one mechanism. RPBE has no dispersion term, so can put a state that dispersion binds, as it does a large adsorbed molecule, far too high. The methods' agreement is therefore also counted without it. A value “on a cluster” is a hybrid's on the slab, corrected to the named method on a cluster that is cut from it, and so isn't independent of that hybrid's."], "members": [{"member": "Br* + H* → HBr(g), at two bonded surface atoms (Si–Br and Ge–H)", "r²SCAN+rVV10": 2.4, "CCSD(T) on a cluster": 2.5, "HSE06-D3(BJ)": 2.38, "rev-vdW-DF2": 2.11, "RPBE": 2.1, "ωB97M-V on a cluster": 2.48}, {"member": "CH₃* + H* → CH₄(g), at two bonded surface atoms (Si–CH₃ and Ge–H)", "note": "Its own record lists a doubt.", "r²SCAN+rVV10": 2.62, "CCSD(T) on a cluster": 2.89, "HSE06-D3(BJ)": 2.66, "rev-vdW-DF2": 2.42, "RPBE": 2.45, "ωB97M-V on a cluster": 2.91}, {"member": "Cl* + H* → HCl(g), at two bonded surface atoms (Si–Cl and Ge–H)", "r²SCAN+rVV10": 2.44, "CCSD(T) on a cluster": 2.57, "HSE06-D3(BJ)": 2.42, "rev-vdW-DF2": 2.18, "RPBE": 2.16, "ωB97M-V on a cluster": 2.55}, {"member": "H* + H* → H₂(g), at two bonded surface atoms (Si–H and Ge–H)", "note": "Its own record lists a doubt.", "r²SCAN+rVV10": 2.43, "CCSD(T) on a cluster": 2.67, "HSE06-D3(BJ)": 2.45, "rev-vdW-DF2": 2.21, "RPBE": 2.23, "ωB97M-V on a cluster": 2.63}], "agreement": {"margin": 0.03, "all methods but CCSD(T) on a cluster and RPBE and ωB97M-V on a cluster": {"on_each_member's_sign": {"agree": 4, "disagree": 0}, "on_each_pair's_order": {"agree": 4, "disagree": 0, "too_close_to_tell": 2}}, "all methods": {"on_each_member's_sign": {"agree": 4, "disagree": 0}, "on_each_pair's_order": {"agree": 4, "disagree": 0, "too_close_to_tell": 2}}, "HSE06-D3(BJ) against r²SCAN+rVV10": {"on_each_member's_sign": {"agree": 4, "disagree": 0}, "on_each_pair's_order": {"agree": 4, "disagree": 0, "too_close_to_tell": 2}, "mean_difference": 0.005, "mean_absolute_difference_as_percent_of_the_mean_size": 1.0, "mean_absolute_difference_in_changes_between_members_as_percent_of_their_mean_size": 32.8}, "rev-vdW-DF2 against r²SCAN+rVV10": {"on_each_member's_sign": {"agree": 4, "disagree": 0}, "on_each_pair's_order": {"agree": 4, "disagree": 0, "too_close_to_tell": 2}, "mean_difference": -0.243, "mean_absolute_difference_as_percent_of_the_mean_size": 9.8, "mean_absolute_difference_in_changes_between_members_as_percent_of_their_mean_size": 46.3}, "CCSD(T) on a cluster against r²SCAN+rVV10": {"on_each_member's_sign": {"agree": 4, "disagree": 0}, "on_each_pair's_order": {"agree": 4, "disagree": 0, "too_close_to_tell": 2}, "mean_difference": 0.185, "mean_absolute_difference_as_percent_of_the_mean_size": 7.5, "mean_absolute_difference_in_changes_between_members_as_percent_of_their_mean_size": 92.5}, "RPBE against r²SCAN+rVV10": {"on_each_member's_sign": {"agree": 4, "disagree": 0}, "on_each_pair's_order": {"agree": 4, "disagree": 0, "too_close_to_tell": 2}, "mean_difference": -0.237, "mean_absolute_difference_as_percent_of_the_mean_size": 9.6, "mean_absolute_difference_in_changes_between_members_as_percent_of_their_mean_size": 70.1}, "ωB97M-V on a cluster against r²SCAN+rVV10": {"on_each_member's_sign": {"agree": 4, "disagree": 0}, "on_each_pair's_order": {"agree": 4, "disagree": 0, "too_close_to_tell": 2}, "mean_difference": 0.17, "mean_absolute_difference_as_percent_of_the_mean_size": 6.9, "mean_absolute_difference_in_changes_between_members_as_percent_of_their_mean_size": 107.5}}}, {"quantity": "the largest rise on the whole way from the reactants to the products, any desorption included, in eV", "methods_and_checks": ["Plane-wave PAW DFT on slabs in the DFT code, with no zero-point terms. A learned potential proposed the structures, r²SCAN+rVV10 converged them, and any other method is a single point on those. This sort of step missed our check against measurements. Against 6 measured barriers to the desorption of H₂ from Si, Ge and diamond, and of HCl and HBr from Ge, with zero-point terms added and the lowest of our mechanisms for each, r²SCAN+rVV10 was off by 0.33 eV on average (15% of their mean size), and too high in 4. On the same structures the error was 0.34 eV (15%) in HSE06-D3(BJ), 0.43 eV (19%) in rev-vdW-DF2, 0.49 eV (21%) in RPBE. Of 8 differences over 0.3 eV between those cases, r²SCAN+rVV10 had the right sign in 8, and was off by 0.63 eV (39%) on average. Most of the references rest on desorption peaks with an assumed prefactor, and are uncertain by about 15%. The largest misses, on diamond, are each for one mechanism. RPBE has no dispersion term, so can put a state that dispersion binds, as it does a large adsorbed molecule, far too high. The methods' agreement is therefore also counted without it. A value “on a cluster” is a hybrid's on the slab, corrected to the named method on a cluster that is cut from it, and so isn't independent of that hybrid's."], "members": [{"member": "Br* + H* → HBr(g), at two bonded surface atoms (Si–Br and Ge–H)", "r²SCAN+rVV10": 2.74, "CCSD(T) on a cluster": 2.78, "HSE06-D3(BJ)": 2.77, "rev-vdW-DF2": 2.4, "RPBE": 2.1, "ωB97M-V on a cluster": 2.82}, {"member": "CH₃* + H* → CH₄(g), at two bonded surface atoms (Si–CH₃ and Ge–H)", "note": "Its own record lists a doubt.", "r²SCAN+rVV10": 2.62, "CCSD(T) on a cluster": 2.89, "HSE06-D3(BJ)": 2.66, "rev-vdW-DF2": 2.42, "RPBE": 2.45, "ωB97M-V on a cluster": 2.91}, {"member": "Cl* + H* → HCl(g), at two bonded surface atoms (Si–Cl and Ge–H)", "r²SCAN+rVV10": 2.69, "CCSD(T) on a cluster": 2.69, "HSE06-D3(BJ)": 2.66, "rev-vdW-DF2": 2.36, "RPBE": 2.16, "ωB97M-V on a cluster": 2.75}, {"member": "H* + H* → H₂(g), at two bonded surface atoms (Si–H and Ge–H)", "note": "Its own record lists a doubt.", "r²SCAN+rVV10": 2.43, "CCSD(T) on a cluster": 2.67, "HSE06-D3(BJ)": 2.45, "rev-vdW-DF2": 2.21, "RPBE": 2.23, "ωB97M-V on a cluster": 2.63}], "agreement": {"margin": 0.03, "all methods but CCSD(T) on a cluster and RPBE and ωB97M-V on a cluster": {"on_each_member's_sign": {"agree": 4, "disagree": 0}, "on_each_pair's_order": {"agree": 4, "disagree": 1, "too_close_to_tell": 1}}, "all methods": {"on_each_member's_sign": {"agree": 4, "disagree": 0}, "on_each_pair's_order": {"agree": 1, "disagree": 5}}, "HSE06-D3(BJ) against r²SCAN+rVV10": {"on_each_member's_sign": {"agree": 4, "disagree": 0}, "on_each_pair's_order": {"agree": 5, "disagree": 0, "too_close_to_tell": 1}, "mean_difference": 0.015, "mean_absolute_difference_as_percent_of_the_mean_size": 1.1, "mean_absolute_difference_in_changes_between_members_as_percent_of_their_mean_size": 22.0}, "rev-vdW-DF2 against r²SCAN+rVV10": {"on_each_member's_sign": {"agree": 4, "disagree": 0}, "on_each_pair's_order": {"agree": 4, "disagree": 1, "too_close_to_tell": 1}, "mean_difference": -0.273, "mean_absolute_difference_as_percent_of_the_mean_size": 10.4, "mean_absolute_difference_in_changes_between_members_as_percent_of_their_mean_size": 53.0}, "CCSD(T) on a cluster against r²SCAN+rVV10": {"on_each_member's_sign": {"agree": 4, "disagree": 0}, "on_each_pair's_order": {"agree": 3, "disagree": 2, "too_close_to_tell": 1}, "mean_difference": 0.137, "mean_absolute_difference_as_percent_of_the_mean_size": 5.2, "mean_absolute_difference_in_changes_between_members_as_percent_of_their_mean_size": 101.0}, "RPBE against r²SCAN+rVV10": {"on_each_member's_sign": {"agree": 4, "disagree": 0}, "on_each_pair's_order": {"agree": 1, "disagree": 5}, "mean_difference": -0.385, "mean_absolute_difference_as_percent_of_the_mean_size": 14.7, "mean_absolute_difference_in_changes_between_members_as_percent_of_their_mean_size": 174.0}, "ωB97M-V on a cluster against r²SCAN+rVV10": {"on_each_member's_sign": {"agree": 4, "disagree": 0}, "on_each_pair's_order": {"agree": 4, "disagree": 2}, "mean_difference": 0.157, "mean_absolute_difference_as_percent_of_the_mean_size": 6.0, "mean_absolute_difference_in_changes_between_members_as_percent_of_their_mean_size": 81.0}}}, {"quantity": "the reaction energy, in eV", "methods_and_checks": ["Plane-wave PAW DFT on slabs in the DFT code, with no zero-point terms. A learned potential proposed the structures, r²SCAN+rVV10 converged them, and any other method is a single point on those. This sort of step missed our check against measurements. Against 6 measured barriers to the desorption of H₂ from Si, Ge and diamond, and of HCl and HBr from Ge, with zero-point terms added and the lowest of our mechanisms for each, r²SCAN+rVV10 was off by 0.33 eV on average (15% of their mean size), and too high in 4. On the same structures the error was 0.34 eV (15%) in HSE06-D3(BJ), 0.43 eV (19%) in rev-vdW-DF2, 0.49 eV (21%) in RPBE. Of 8 differences over 0.3 eV between those cases, r²SCAN+rVV10 had the right sign in 8, and was off by 0.63 eV (39%) on average. Most of the references rest on desorption peaks with an assumed prefactor, and are uncertain by about 15%. The largest misses, on diamond, are each for one mechanism. RPBE has no dispersion term, so can put a state that dispersion binds, as it does a large adsorbed molecule, far too high. The methods' agreement is therefore also counted without it. A value “on a cluster” is a hybrid's on the slab, corrected to the named method on a cluster that is cut from it, and so isn't independent of that hybrid's."], "members": [{"member": "Br* + H* → HBr(g), at two bonded surface atoms (Si–Br and Ge–H)", "r²SCAN+rVV10": 2.74, "CCSD(T) on a cluster": 2.78, "HSE06-D3(BJ)": 2.77, "rev-vdW-DF2": 2.4, "RPBE": 1.94, "ωB97M-V on a cluster": 2.82}, {"member": "CH₃* + H* → CH₄(g), at two bonded surface atoms (Si–CH₃ and Ge–H)", "note": "Its own record lists a doubt.", "r²SCAN+rVV10": 1.53, "CCSD(T) on a cluster": 1.56, "HSE06-D3(BJ)": 1.53, "rev-vdW-DF2": 1.24, "RPBE": 0.8, "ωB97M-V on a cluster": 1.61}, {"member": "Cl* + H* → HCl(g), at two bonded surface atoms (Si–Cl and Ge–H)", "r²SCAN+rVV10": 2.69, "CCSD(T) on a cluster": 2.69, "HSE06-D3(BJ)": 2.66, "rev-vdW-DF2": 2.36, "RPBE": 1.93, "ωB97M-V on a cluster": 2.75}, {"member": "H* + H* → H₂(g), at two bonded surface atoms (Si–H and Ge–H)", "note": "Its own record lists a doubt.", "r²SCAN+rVV10": 1.85, "CCSD(T) on a cluster": 1.88, "HSE06-D3(BJ)": 1.85, "rev-vdW-DF2": 1.52, "RPBE": 1.37, "ωB97M-V on a cluster": 1.93}], "agreement": {"margin": 0.03, "all methods but CCSD(T) on a cluster and RPBE and ωB97M-V on a cluster": {"on_each_member's_sign": {"agree": 4, "disagree": 0}, "on_each_pair's_order": {"agree": 6, "disagree": 0}}, "all methods": {"on_each_member's_sign": {"agree": 4, "disagree": 0}, "on_each_pair's_order": {"agree": 5, "disagree": 0, "too_close_to_tell": 1}}, "HSE06-D3(BJ) against r²SCAN+rVV10": {"on_each_member's_sign": {"agree": 4, "disagree": 0}, "on_each_pair's_order": {"agree": 6, "disagree": 0}, "mean_difference": 0.0, "mean_absolute_difference_as_percent_of_the_mean_size": 0.7, "mean_absolute_difference_in_changes_between_members_as_percent_of_their_mean_size": 4.0}, "rev-vdW-DF2 against r²SCAN+rVV10": {"on_each_member's_sign": {"agree": 4, "disagree": 0}, "on_each_pair's_order": {"agree": 6, "disagree": 0}, "mean_difference": -0.323, "mean_absolute_difference_as_percent_of_the_mean_size": 14.6, "mean_absolute_difference_in_changes_between_members_as_percent_of_their_mean_size": 3.4}, "CCSD(T) on a cluster against r²SCAN+rVV10": {"on_each_member's_sign": {"agree": 4, "disagree": 0}, "on_each_pair's_order": {"agree": 6, "disagree": 0}, "mean_difference": 0.025, "mean_absolute_difference_as_percent_of_the_mean_size": 1.1, "mean_absolute_difference_in_changes_between_members_as_percent_of_their_mean_size": 2.7}, "RPBE against r²SCAN+rVV10": {"on_each_member's_sign": {"agree": 4, "disagree": 0}, "on_each_pair's_order": {"agree": 5, "disagree": 0, "too_close_to_tell": 1}, "mean_difference": -0.693, "mean_absolute_difference_as_percent_of_the_mean_size": 31.4, "mean_absolute_difference_in_changes_between_members_as_percent_of_their_mean_size": 22.1}, "ωB97M-V on a cluster against r²SCAN+rVV10": {"on_each_member's_sign": {"agree": 4, "disagree": 0}, "on_each_pair's_order": {"agree": 6, "disagree": 0}, "mean_difference": 0.075, "mean_absolute_difference_as_percent_of_the_mean_size": 3.4, "mean_absolute_difference_in_changes_between_members_as_percent_of_their_mean_size": 1.3}}}]}